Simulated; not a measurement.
{"formula": "Cs3Na3PbBr8", "space_group": "R-3m", "property": "electric field gradients and quadrupole couplings", "method": {"name": "r²SCAN+rVV10", "program": "dft", "known_error": "In our tests on 74 crystals, 83 quadrupole couplings of various elements lay typically 10% from the measured ones, and within 25% four times in five, though small ones can be far off."}, "notes": ["The gradients are for atoms at rest. Vzz is the tensor's principal value of largest size. A coupling is the size of eQVzz/h, for the isotope's tabulated quadrupole moment Q (Stone, IAEA, INDC(NDS)-0833, 2021). A site's number counts its element's sites in the structure's order.", "Spin–orbit coupling is left out, which can move the gradients at and beside Pb. In our tests it moved some heavy elements' by next to nothing, and Bi's in Bi₂Se₃ by over half.", "We haven't compared a gradient at Pb with measurement, so the known error doesn't cover it.", "The remaining notes are on the crystal's structure and ground state.", "Without spin–orbit coupling, the gap in r²SCAN+rVV10 of a halide of Tl or Pb is typically about 10% too narrow.", "With spin–orbit coupling a gap in r²SCAN+rVV10 is usually too narrow, so it needn't be nearer the real one than the gap without."], "caution": "Some of these results are doubtful; see the notes after them.", "structure": {"cell": {"a": 8.78, "c": 24.627}, "sites": [["Cs", "9d", 0.5, 0, 0.5], ["Na", "9e", 0.5, 0, 0], ["Pb", "3a", 0, 0, 0], ["Br", "6c", 0, 0, 0.2679], ["Br", "18h", 0.1684, 0.8316, 0.0665]], "relaxed_in": "r²SCAN+rVV10", "starting_structure": "a calculated one from the Alexandria database"}, "values": {"sites": {"Cs": {"Vzz_1e21_V_per_m2": -10.3, "asymmetry": 0.56, "isotope": "133Cs", "quadrupole_coupling_size_MHz": 0.854, "highest_NQR_line_MHz": 0.177}, "Na": {"Vzz_1e21_V_per_m2": 0.156, "asymmetry": 0.87, "isotope": "23Na", "quadrupole_coupling_size_MHz": 0.392, "highest_NQR_line_MHz": 0.22}, "Pb": {"Vzz_1e21_V_per_m2": 2.9, "asymmetry": 0.0}, "Br1": {"Vzz_1e21_V_per_m2": 0.58, "asymmetry": 0.0, "Vzz_axis": "along c", "isotope": "79Br", "quadrupole_coupling_size_MHz": 4.31, "highest_NQR_line_MHz": 2.16}, "Br2": {"Vzz_1e21_V_per_m2": 7.77, "asymmetry": 0.12, "Vzz_axis": "towards a neighbouring Pb", "isotope": "79Br", "quadrupole_coupling_size_MHz": 58.0, "highest_NQR_line_MHz": 29.1}}}, "ground_state": {"method": "r²SCAN+rVV10", "program": "dft", "energy_above_hull_meV_per_atom": 54, "magnetic_order": "none"}, "notes_on_the_results": {"notes": ["By Löwdin's projections, Br1's p orbital along the axis of Vzz holds 1.85 electrons, and the two across it 1.87 each on average; Br2's p orbital along the axis of Vzz holds 1.78 electrons, and the two across it 1.87 each on average. These counts move charge from anions to cations, so they compare only between sites with like neighbours, and to about 0.03 electron. In our tests an imbalance of under 0.2 electron followed the gradient poorly.", "Where the asymmetry is near 1, Vzz's sign and axis say little."]}, "run_times": {"this_property": ["r²SCAN+rVV10 single point with electric field gradients (15 atoms, 108 k-points): 12 s on 16 vCPUs (Intel Xeon).", "r²SCAN+rVV10 single point (15 atoms, 108 k-points): 15 s on 16 vCPUs (Intel Xeon).", "Together these used 7.2 vCPU-minutes."]}}